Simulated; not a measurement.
{"formula": "Pb2MnAlS5", "space_group": "Cmc2_1", "property": "electric field gradients and quadrupole couplings", "method": {"name": "r²SCAN", "program": "dft", "known_error": "In our tests on 74 crystals, none a known magnet or with a U, 83 quadrupole couplings lay typically 10% from the measured ones, but small ones can be far off, and in four salts with nearly degenerate d orbitals Fe's Mössbauer splittings were mostly 1.6 to 3 times too large."}, "notes": ["The gradients are for atoms at rest. Vzz is the tensor's principal value of largest size. A coupling is the size of eQVzz/h, for the isotope's tabulated quadrupole moment Q (Stone, IAEA, INDC(NDS)-0833, 2021). A site's number counts its element's sites in the structure's order.", "Spin–orbit coupling is left out, which can move the gradients at and beside Pb. In our tests it moved some heavy elements' by next to nothing, and Bi's in Bi₂Se₃ by over half.", "We haven't compared a gradient at Pb1 and Pb2 with measurement, so the known error doesn't cover it.", "The gradients are those of the magnetic state, whose order, uneven filling of the orbitals or slight distortion can give a site a gradient or an asymmetry that the structure's symmetry forbids. Where it makes a site's atoms differ, the largest is given. An NQR line leaves out the hyperfine field of that order, which would split it.", "The remaining notes are on the crystal's structure and ground state.", "Without spin–orbit coupling, the gap in r²SCAN of a compound of Pb, Bi or Po can be far wider than the real one, as it is in PbTe and Bi₂Te₃.", "r²SCAN can choose the wrong magnetic order, or give one to a crystal that really has none."], "caution": "Some of these results are doubtful; see the notes after them.", "structure": {"cell": {"a": 3.682, "b": 18.029, "c": 12.267}, "sites": [["Pb", "4a", 0, 0.1137, 0], ["Pb", "4a", 0, 0.1166, 0.3484], ["Mn", "4a", 0, 0.2146, 0.7247], ["Al", "4a", 0, 0.4379, 0.1473], ["S", "4a", 0, 0.0408, 0.7507], ["S", "4a", 0, 0.2827, 0.3518], ["S", "4a", 0, 0.3151, 0.1021], ["S", "4a", 0, 0.3511, 0.6888], ["S", "4a", 0, 0.4961, 0.9874]], "relaxed_in": "r²SCAN", "starting_structure": "a calculated one from the Alexandria database"}, "values": {"sites": {"Pb1": {"Vzz_1e21_V_per_m2": 21.4, "asymmetry": 0.17}, "Pb2": {"Vzz_1e21_V_per_m2": 19.5, "asymmetry": 0.8}, "Mn": {"Vzz_1e21_V_per_m2": 1.96, "asymmetry": 0.23, "isotope": "55Mn", "quadrupole_coupling_size_MHz": 15.6, "highest_NQR_line_MHz": 4.65}, "Al": {"Vzz_1e21_V_per_m2": -0.81, "asymmetry": 0.7, "Vzz_axis": "towards a neighbouring S", "isotope": "27Al", "quadrupole_coupling_size_MHz": 2.87, "highest_NQR_line_MHz": 0.798}, "S1": {"Vzz_1e21_V_per_m2": 4.36, "asymmetry": 0.97, "isotope": "33S", "quadrupole_coupling_size_MHz": 7.31, "highest_NQR_line_MHz": 4.19}, "S2": {"Vzz_1e21_V_per_m2": -4.52, "asymmetry": 0.47, "isotope": "33S", "quadrupole_coupling_size_MHz": 7.58, "highest_NQR_line_MHz": 3.93}, "S3": {"Vzz_1e21_V_per_m2": -2.73, "asymmetry": 0.05, "isotope": "33S", "quadrupole_coupling_size_MHz": 4.59, "highest_NQR_line_MHz": 2.29}, "S4": {"Vzz_1e21_V_per_m2": 4.14, "asymmetry": 0.9, "isotope": "33S", "quadrupole_coupling_size_MHz": 6.94, "highest_NQR_line_MHz": 3.91}, "S5": {"Vzz_1e21_V_per_m2": 3.5, "asymmetry": 0.51, "isotope": "33S", "quadrupole_coupling_size_MHz": 5.87, "highest_NQR_line_MHz": 3.06}}}, "ground_state": {"method": "r²SCAN", "program": "dft", "energy_above_hull_meV_per_atom": 35, "magnetic_order": "antiferromagnetic"}, "notes_on_the_results": {"notes": ["By Löwdin's projections, Al's p orbital along the axis of Vzz holds 0.57 electrons, and the two across it 0.54 each on average. These counts move charge from anions to cations, so they compare only between sites with like neighbours, and to about 0.03 electron. In our tests an imbalance of under 0.2 electron followed the gradient poorly.", "Where the asymmetry is near 1, Vzz's sign and axis say little.", "The remaining notes are on the crystal's structure and ground state.", "The ground state's band edges weren't searched for again with spin–orbit coupling, so its gap with that may be too wide."]}, "run_times": {"this_property": ["r²SCAN single point with electric field gradients (36 atoms, 120 k-points, spin-polarised): 3.5 min on 16 vCPUs (Intel Xeon).", "r²SCAN single point (36 atoms, 120 k-points, spin-polarised): 2.4 min on 16 vCPUs (AMD EPYC).", "Together these used 94 vCPU-minutes."]}}